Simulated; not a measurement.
{"formula": "AgBIF4", "space_group": "C2/m", "property": "effective masses", "method": {"name": "r²SCAN+rVV10 without spin–orbit coupling or phonons, as the bare bands' conductivity masses, averaged over each edge's carriers at 300 K", "program": "The DFT code and BoltzTraP2 26.3.1"}, "notes": ["A carrier's mass is the harmonic mean over directions.", "The distance to the next band is the least at one k-point, among the states within 0.1 eV of the edge.", "Spin–orbit coupling on its heavy atoms can change the masses markedly.", "Values are capped at 50 mₑ. A heavier mass is only rough, and the interpolation's noise can make it far too light.", "Coordinates of k are in the reciprocal axes of the conventional cell.", "The remaining notes are on the crystal's structure and ground state.", "With spin–orbit coupling a gap in r²SCAN+rVV10 is usually too narrow, so it needn't be nearer the real one than the gap without."], "caution": "Some of these results are doubtful; see the notes after them.", "values": {"electron_mass_mₑ": 0.36, "electron_masses_by_direction_mₑ": {"along c": 0.12, "normal to the bc plane": "over 50", "along b": "over 50"}, "electron_density_of_states_mass_mₑ": 3.6, "effective_density_of_conduction_states_at_300_K_per_cm3": 1.7e+20, "conduction_bottom_at": "zone-boundary point k = (0, 0, 0.5)", "distance_to_the_next_conduction_band_eV": 3.99, "hole_mass_mₑ": 1.1, "hole_masses_by_direction_mₑ": {"along c": 0.38, "normal to the bc plane": 9.3, "along b": 19}, "hole_density_of_states_mass_mₑ": 3.6, "effective_density_of_valence_states_at_300_K_per_cm3": 1.7e+20, "valence_top_at": "Γ", "distance_to_the_next_valence_band_eV": 0.16}, "structure": {"cell": {"a": 10.348, "b": 7.334, "c": 6.049, "beta": 98.06}, "sites": [["Ag", "4i", 0.2203, 0, 0.1546], ["B", "4i", 0.3782, 0, 0.7553], ["I", "4i", 0.0353, 0, 0.7353], ["F", "4i", 0.3084, 0, 0.5388], ["F", "4i", 0.51, 0, 0.751], ["F", "8j", 0.1614, 0.3456, 0.1288]], "relaxed_in": "r²SCAN+rVV10", "starting_structure": "a calculated one from the Alexandria database"}, "ground_state": {"method": "r²SCAN+rVV10", "program": "dft", "energy_above_hull_meV_per_atom": 38, "magnetic_order": "none"}, "notes_on_the_results": {"notes": ["Electrons, whose edge lies at the zone-boundary point k = (0, 0, 0.5): 0.12 mₑ along c, 62 normal to the bc plane and 89 along b, with a harmonic mean of 0.36. Their density-of-states mass, with all bands and valleys, is 3.62 mₑ. At the edge's own wavevector, the next band lies 4.14 eV higher. Among the states within 0.1 eV of the edge, that vertical distance falls to about 3.99 eV.", "The gap of these bands, 0.38 eV, is well under HSE06's with spin–orbit coupling, 0.69, so a light band's mass is probably too light.", "The remaining notes are on the crystal's structure and ground state.", "In r²SCAN+rVV10, a gap as narrow as this crystal's is often half the real one, or less."], "on_the_method": {"known_error": "These bands' gap is far from HSE06's, which our tests don't cover, and a light band's mass can then be off by a factor of two or more."}}, "run_times": {"this_property": ["r²SCAN+rVV10 single point with band energies, 5 runs (14 atoms, 5×5×5 k-mesh): from 8 s (bands at 320 k-points) to 40 s (bands at 267 k-points) on 16 vCPUs, summing to 93 s.", "BoltzTraP2, band interpolation and Boltzmann transport (14 atoms, 3 bands, 589 irreducible k-points): 6 s on 4 vCPUs (AMD EPYC).", "Together these used 25 vCPU-minutes."]}}